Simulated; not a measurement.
{"formula": "SrHfO3", "space_group": "R-3c", "property": "Seebeck coefficient against doping and temperature", "of": {"carriers": "holes"}, "method": {"name": "Boltzmann equation at a constant relaxation time, on r²SCAN's bands with spin–orbit coupling", "program": "The DFT code and BoltzTraP2 26.3.1", "known_error": "In our only tests with gaps over 1 eV in r²SCAN, on three oxides and TiCoSb, whose gaps reach 2.2 eV, it fell short of all 14 measured coefficients, typically by a third."}, "notes": ["BoltzTraP2 interpolated the bands from 135 k-points that symmetry leaves distinct, and misses further points near the edges by about 1 meV.", "Each mass is that of one parabolic band with as many holes and the same conductivity or Seebeck coefficient.", "The values without an axis are for grains of all orientations side by side.", "While one sign of carrier conducts, the coefficient depends on how the relaxation time changes with energy, and not on its length. The second set of values has scattering in proportion to the density of states, which in doped crystals missed measurements by more, nearly always falling short, and sometimes had the wrong sign.", "Doping only moves the Fermi level in the static crystal's bands, which is crude at 10²¹ per cm³. Phonon drag and polarons are left out, and whether the crystal can be so doped or so heated isn't calculated.", "The remaining notes are on the crystal's structure and ground state.", "The gap in r²SCAN is typically 20 to 30% too narrow, by our tests."], "caution": "Some of these results are doubtful; see the notes after them.", "structure": {"cell": {"a": 5.8, "c": 14.106}, "sites": [["Sr", "6a", 0, 0, 0.25], ["Hf", "6b", 0, 0, 0], ["O", "18e", 0.4371, 0, 0.25]], "relaxed_in": "r²SCAN", "starting_structure": "a calculated one from the Open Quantum Materials Database"}, "values": {"net_doping_per_cm3": [1e+18, 1e+19, 1e+20, 1e+21], "seebeck_coefficient_microvolt_per_K": {"300 K": [740, 542, 354, 186], "600 K": [844, 646, 448, 254], "900 K": [886, 688, 490, 293]}, "seebeck_coefficient_with_scattering_by_density_of_states_microvolt_per_K": {"300 K": [527, 331, 147, 57], "600 K": [701, 503, 309, 148], "900 K": [790, 592, 395, 212]}, "seebeck_coefficient_by_axis_microvolt_per_K": {"a": {"300 K": [751, 554, 363, 186], "600 K": [841, 643, 445, 250], "900 K": [880, 682, 484, 286]}, "c": {"300 K": [718, 521, 337, 185], "600 K": [849, 651, 454, 263], "900 K": [897, 699, 501, 305]}}, "conductivity_over_relaxation_time_1e18_per_ohm_m_s": {"300 K": [0.012, 0.11, 1.1, 10], "600 K": [0.0094, 0.094, 0.94, 9.2], "900 K": [0.0083, 0.083, 0.83, 8.2]}, "conductivity_over_relaxation_time_by_axis_1e18_per_ohm_m_s": {"a": {"300 K": [0.011, 0.11, 1.1, 10], "600 K": [0.0095, 0.095, 0.95, 9.2], "900 K": [0.0082, 0.082, 0.82, 8.0]}, "c": {"300 K": [0.012, 0.12, 1.1, 9.4], "600 K": [0.0093, 0.093, 0.93, 9.0], "900 K": [0.0086, 0.086, 0.86, 8.5]}}, "fermi_level_below_the_valence_band_top_eV": {"300 K": [-0.13, -0.07, -0.01, 0.06], "600 K": [-0.35, -0.23, -0.11, 0.02], "900 K": [-0.59, -0.41, -0.23, -0.05]}, "conductivity_mass_in_electron_masses": {"300 K": [2.4, 2.5, 2.5, 2.8], "600 K": [3.0, 3.0, 3.0, 3.1], "900 K": [3.4, 3.4, 3.4, 3.5]}, "seebeck_mass_in_electron_masses": {"300 K": [6.7, 6.8, 7.3, 8.5], "600 K": [7.6, 7.6, 7.6, 7.6], "900 K": [7.0, 7.0, 7.0, 6.9]}, "highest_power_factor_over_relaxation_time_1e10_W_per_m_K2_s": {"300 K": 35, "600 K": 59, "900 K": 70}, "doping_at_that_power_factor_per_cm3": {"300 K": 1e+21, "600 K": 1e+21, "900 K": 1e+21}, "seebeck_coefficient_at_that_power_factor_microvolt_per_K": {"300 K": 186, "600 K": 254, "900 K": 293}, "gap_of_these_bands_eV": 4.62}, "ground_state": {"method": "r²SCAN", "program": "dft", "energy_above_hull_meV_per_atom": 0, "magnetic_order": "none"}, "notes_on_the_results": {"notes": ["The bands have a gap of 4.62 eV, against a gap of 4.72 eV without spin–orbit coupling.", "Within 0.3 eV of their top, the valence bands have maxima at Γ (one valley), at the zone-boundary point k = (0, 0.5, 1) (3 valleys, 0.05 eV lower), at Γ (one valley, 0.12 eV lower), at a point near k = (0, 0.23, 0.45) (6 valleys, 0.15 eV lower) and further off at other points. Here k is in the reciprocal axes of the conventional cell. Valleys with a barrier of under 15 meV between them count as one.", "The highest power factor is sought among the dopings of 10¹⁷ to 10²¹ per cm³ that give the coefficient the carriers' own sign, and leave the Fermi level within 0.5 eV of the gap. At 300, 600 and 900 K it is still rising at one of those limits."]}, "run_times": {"this_property": ["r²SCAN+SOC single point with band energies, 2 runs (10 atoms, 4×4×4 k-mesh): 11 s (bands at 44 k-points) and 21 s (bands at 124 k-points) on 16 vCPUs (AMD EPYC).", "r²SCAN+SOC single point with band energies (10 atoms, 4×4×4 k-mesh, bands at 3 k-points): 12 s on 4 vCPUs (AMD EPYC).", "BoltzTraP2, band interpolation and Boltzmann transport (10 atoms, 12 bands, 135 irreducible k-points): 6 s on 4 vCPUs (Intel Xeon).", "BoltzTraP2, band interpolation and search for valleys (10 atoms, 12 bands, 135 irreducible k-points): 3 s on 4 vCPUs (Intel Xeon).", "Together these used 9.9 vCPU-minutes."]}}